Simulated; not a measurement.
{"formula": "Hg3GeS2F6", "space_group": "C2/m", "property": "refractive index and optical absorption", "method": {"name": "r²SCAN by independent particles, moved to HSE06's gap, without excitons, local fields, phonons or spin–orbit coupling", "program": "dft", "known_error": "In our tests on 54 crystals with direct gaps over 1.2 eV, it missed the refractive index measured below the gap by 3% on average, while Abbe numbers were about a quarter too high, and absorption near the edge was often only half the measured."}, "notes": ["If p, d or f levels of Hg form a band edge, spin–orbit coupling mixes them, which can brighten a weak or forbidden transition, though not one that parity forbids.", "Coordinates of k are in the reciprocal axes of the conventional cell.", "The remaining notes are on the crystal's structure and ground state.", "The gap of a halide in r²SCAN is typically 25 to 35% too narrow, by our tests."], "structure": {"cell": {"a": 13.124, "b": 6.839, "c": 4.798, "beta": 104.98}, "sites": [["Hg", "2a", 0, 0, 0], ["Hg", "4f", 0.25, 0.25, 0.5], ["Ge", "2d", 0, 0.5, 0.5], ["S", "4i", 0.188, 0, 0.151], ["F", "4i", 0.4075, 0, 0.7206], ["F", "8j", 0.0767, 0.3091, 0.7189]], "relaxed_in": "r²SCAN", "starting_structure": "a calculated one from the Alexandria database"}, "values": {"refractive_index_at_long_wavelengths": 1.98, "electronic_permittivity": 3.92, "refractive_index_at_589_nm": 2.04, "refractive_index_at_589_nm_by_polarisation": {"at 28° from c": 1.89, "along b": 2.05, "at 43° from a": 2.17}, "birefringence_at_long_wavelengths": 0.246, "birefringence_at_589_nm": 0.279, "abbe_number": 22, "onset_of_direct_absorption_at_1_per_μm_eV": 4.31, "onset_above_band_gap_eV": 0.25, "onset_of_direct_absorption_at_10_per_μm_eV": 4.92, "direct_absorption_at_589_nm_per_μm": 0, "efficiency_of_an_ideal_solar_cell_0.5_μm_thick_by_direct_absorption_percent": 0.0}, "ground_state": {"method": "r²SCAN", "program": "dft", "energy_above_hull_meV_per_atom": 0, "magnetic_order": "none"}, "notes_on_the_results": {"notes": ["Every transition is moved up by 0.79 eV, which makes the least direct gap 4.29 eV, as in HSE06. The band gap in HSE06 is 4.06 eV, and without phonons nothing is absorbed between the two.", "The transition across r²SCAN's least direct gap, at a point near k = (0.16, 0, −0.01), is weak: its Kane energy 2|p|²/m is 0.35 eV, as a mean over polarisations. The first transition at that point whose mean Kane energy is 1 eV or more lies 0.35 eV higher.", "The polarisations' onsets lie close together: their spread, from where one reaches 1 per μm to where all do, is 0.04 eV.", "Up to 11 eV, the mean ε₂, smoothed by 0.1 eV, has peaks of 7.7 at 5.9 eV and 3.4 at 8.2 eV.", "The onsets share the error of HSE06's gap. In our tests on crystals other than halides to which it gave 4 to 6 eV, HSE06 missed 14 measured band gaps by 0.4 eV on average, nearly always too narrow, and 28 edges of absorption by as much, either way."]}, "run_times": {"this_property": ["HSE06 single point with band energies (12 atoms, 30 k-points, bands at 7 k-points): 26 s on 16 vCPUs (Intel Xeon).", "r²SCAN single point with independent-particle optics (12 atoms, 75 k-points, 107 bands, k·p interpolation between the k-points): 58 s on 4 vCPUs (Intel Xeon).", "r²SCAN single point with independent-particle optics (12 atoms, 75 k-points, 1 k-point for the optics, 24 empty bands): 23 s on 4 vCPUs (Intel Xeon).", "Together these used 12 vCPU-minutes."]}}